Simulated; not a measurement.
{"formula": "Mo3Al8", "space_group": "C2/m", "property": "dilute substitutional solute", "of": {"solute": "Si"}, "method": {"name": "r²SCAN supercell, relaxed in a fixed cell and corrected for its strain", "program": "dft", "known_error": "In pure non-magnetic metals, plain r²SCAN missed 22 measured heats of solution by 0.13 eV on average and up to 0.5, 32 changes of volume by 0.6 Å³ and up to 3.8, with transition metals' the worst, and 18 bindings with a vacancy by 0.07 eV and up to 0.2, and all three heats at saturation were 0.3 to 0.7 eV too high; no compound was checked."}, "notes": ["One atom of Si took the place of one of Al or Mo in a supercell of 66 atoms that repeats every 9.9 Å, and the atoms were relaxed in the fixed cell. Each of six unlike sites was calculated.", "An element's sites are numbered in the order in which the structure lists them."], "caution": "Some of these results are doubtful; see the notes after them.", "structure": {"cell": {"a": 9.174, "b": 3.632, "c": 10.027, "beta": 100.9}, "sites": [["Mo", "2a", 0, 0, 0], ["Mo", "4i", 0.0947, 0, 0.6595], ["Al", "4i", 0.1865, 0, 0.2777], ["Al", "4i", 0.2723, 0, 0.9098], ["Al", "4i", 0.3681, 0, 0.5418], ["Al", "4i", 0.4604, 0, 0.1795]], "relaxed_in": "r²SCAN", "starting_structure": "a calculated one from the Materials Project"}, "values": {"replaces": "Al", "site": ["Al", "4i", 0.1865, 0, 0.2777], "heat_of_solution_from_its_element_eV": -0.24, "chemical_potential_of_the_replaced_atom_for_that_heat_from_its_element_eV": -0.44, "heat_of_solution_at_saturation_eV": 0.27, "change_of_volume_Å3_per_solute_atom": -2.8}, "ground_state": {"method": "r²SCAN", "program": "dft", "energy_above_hull_meV_per_atom": 0, "magnetic_order": "none"}, "notes_on_the_results": {"notes": ["Its heat of solution on Al1 is −0.24 eV, counted from Si (space group Fd-3m), so dissolving it gives off heat. That is for the growth of the host that favours the solute most, with a chemical potential, counted from the element at 0 K, of −0.44 eV for Al, in equilibrium with solid Mo₃Al from the Materials Project. The heat would be −0.15 eV on Al3, −0.09 eV on Al4, −0.07 eV on Al2, 1.84 eV on Mo2 and 3.39 eV on Mo1, in the growth that favours each. So those differences needn't be site preferences. The Si prefers the site of Al1 to that of Mo2 by 2.83 eV where the host is grown poorest in Al, and the site of Al1 to that of Mo2 by 1.80 eV where it is poorest in Mo. At saturation the heat on Al1 is 0.27 eV, with chemical potentials, counted from the elements at 0 K, of −0.23 eV for Si and −0.16 eV for Al, in equilibrium with solid MoAl₃ from the Materials Project and solid MoSi₂ from the Materials Project. The higher the heat at saturation, the less dissolves.", "With the Si on Al1, relaxing moves the nearest atoms: 8 Al by 0.01 Å outwards on average; 4 Mo by 0.06 Å inwards on average. The Si stays on the site, and as nearest neighbours has 4 Mo at 2.62 to 2.93 Å and 8 Al at 2.67 to 2.90 Å. By the cell's stress and the host's bulk modulus, each atom of Si would shrink the crystal by 2.8 Å³, or 19% of a mean atom's volume. This state has no moments, and no run started with one on the solute.", "On Al3 the Si would change the volume by −3.2 Å³, and has 7 Al at 2.66 to 2.95 Å and 5 Mo at 2.73 to 2.97 Å. On Al4 it would change the volume by −2.0 Å³, and has 4 Mo at 2.46 to 2.56 Å and 8 Al at 2.77 to 2.95 Å. On Al2 it would change the volume by −2.5 Å³, and has 8 Al at 2.63 to 2.99 Å and 4 Mo at 2.66 to 2.77 Å. On Mo2 it would change the volume by +2.7 Å³, ends 0.73 Å off the site, and has 9 Al at 2.54 to 2.93 Å and 1 Mo at 2.60 Å.", "No site between the atoms was calculated. Each cell was relaxed again after the Si had been pushed 0.3 Å off its place, so that no symmetry could hold it. That lowered the cell's energy by 0.15 eV for the lone Si on Mo1, and the results above are for that form. A lower form may still have been missed. Zero-point motion and the entropy of vibrations are left out.", "Only the neutral solute was calculated. The host's bands only touch or overlap slightly, so the real crystal may have a gap, and a charged solute may then cost less.", "The remaining notes are on the crystal's structure and ground state.", "The ground state's bands, in r²SCAN, touch or overlap only slightly, and that functional can close a real gap."]}, "run_times": {"this_property": ["Choice of a supercell: 2 s on 16 vCPUs (AMD EPYC).", "r²SCAN single point, 17 runs: from 21 s (11 atoms, 960 k-points) to 4.1 min (66 atoms, 160 k-points) on 16 vCPUs, summing to 27 min.", "r²SCAN relaxation in a fixed cell, 21 runs (66 atoms, 18 k-points): from 12 s (4 steps) to 2.7 min (spin-polarised, 7 steps) on 16 vCPUs (AMD EPYC), summing to 15 min.", "Together these used 11 vCPU-hours.", "Its runs, timed or not, include those on the perfect crystal, but not any shared ones behind its elements' energies and its competing phases."]}}